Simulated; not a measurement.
{"formula": "Sc4CoPd", "space_group": "C2/c", "property": "altermagnetism and spin splitting", "method": {"name": "r²SCAN", "program": "dft", "known_error": "Its classing of a given order agreed with a second analysis for all 137 antiferromagnets in our tests, so it is as sure as the calculated order and structure."}, "notes": ["The remaining notes are on the crystal's structure and ground state.", "r²SCAN puts the magnetic metals Cr, Fe and Co too low in energy beside many of their compounds, so one that has been made can seem unstable, most of all where that element is among its competing phases.", "r²SCAN can give a metal moments that are too large, or that the real one lacks, and can choose the wrong order."], "values": {"is_altermagnet": false, "largest_spin_moment_within_a_sphere_μB": 0.5}, "structure": {"cell": {"a": 8.16, "b": 12.068, "c": 5.591, "beta": 119.34}, "sites": [["Sc", "8f", 0.1191, 0.1738, 0.0895], ["Sc", "8f", 0.2084, 0.4327, 0.3024], ["Co", "4e", 0, 0.9993, 0.25], ["Pd", "4e", 0, 0.6365, 0.25]], "relaxed_in": "r²SCAN", "starting_structure": "a calculated one from the Alexandria database"}, "ground_state": {"method": "r²SCAN", "program": "dft", "energy_above_hull_meV_per_atom": 55, "magnetic_order": "antiferromagnetic"}, "notes_on_the_results": {"notes": ["In the calculated order, spins are parallel out to 5.59 Å, and opposed in all of the Co–Co pairs at 7.04 Å and in all at 7.06 Å. The real crystal's pattern can be another.", "It isn't an altermagnet, since a translation takes one spin's atoms to the other's, which makes the two spins' bands the same at every k-point. None of the orders that were searched is one."]}}